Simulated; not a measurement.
{"material": "amorphous Si₉₀B₁₀ oxynitride with 57% N", "nominal_atomic_percent": {"B": 3.97, "N": 34.36, "O": 25.92, "Si": 35.75}, "how_its_cells_were_made": "The learned potential PET-MAD-S 1.6 cooled 6 melts of about 99 atoms (starting temperature 4000 to 4300 K) at 110 to 120 K/ps, with its pressure corrected to DFT's, to 45% of their starting temperature, and then to 300 K in a few ps. VASP, in r²SCAN+rVV10 without spin, then relaxed each glass's atoms and volume at 0 K. Springs kept the hot anions from pairing. So fast a quench leaves more disorder than a real glass has, and the composition may really crystallise or unmix.", "caution": "Some of these results are doubtful; see the notes after them.", "cell": "Number 5 of 6. One cell's values scatter about the glass's.", "atoms_in_the_cell": {"B": 4, "N": 34, "O": 27, "Si": 36}, "structure": {"method": "A learned potential's quench, last relaxed in r²SCAN+rVV10 by our DFT code.", "cubic_cell_side_angstrom": 10.503, "positions_angstrom": {"B": [[10.03, 8.55, 3.68], [1.73, 4.09, 9.2], [3.57, 1.1, 8.97], [8.56, 3.92, 3.51]], "N": [[8.92, 1.37, 8.94], [6.39, 1.91, 7.77], [9.67, 2.21, 0.92], [8.6, 9.08, 3.68], [3.72, 4.12, 2.26], [4.33, 1.88, 9.67], [6.4, 8.43, 10.14], [2.79, 4.32, 10.14], [7.64, 4.41, 2.73], [1.06, 10.23, 1.34], [6.82, 0.68, 0.17], [0.88, 4.68, 1.6], [0.33, 9.0, 4.72], [7.86, 10.38, 6.46], [7.71, 2.6, 5.89], [0.34, 3.6, 9.53], [2.02, 2.02, 1.42], [0.05, 10.48, 7.24], [9.62, 3.54, 4.29], [8.21, 9.35, 8.85], [4.51, 6.39, 0.67], [3.03, 0.15, 8.13], [0.01, 7.81, 2.41], [6.23, 4.63, 7.12], [4.27, 6.36, 8.35], [4.75, 0.54, 5.83], [1.63, 4.46, 7.86], [0.98, 1.0, 9.44], [7.04, 7.18, 2.01], [7.06, 3.07, 10.19], [10.27, 2.85, 7.04], [6.69, 5.85, 9.68], [4.89, 6.32, 5.69], [6.67, 7.4, 7.26]], "O": [[3.7, 8.57, 6.58], [8.9, 9.68, 0.99], [2.55, 6.53, 2.58], [1.55, 4.12, 5.15], [6.27, 9.77, 2.24], [1.38, 8.58, 8.35], [6.19, 8.45, 4.49], [10.4, 8.08, 10.31], [5.24, 5.93, 3.18], [5.5, 3.75, 4.45], [9.75, 0.94, 4.93], [8.44, 4.23, 8.31], [2.36, 6.32, 6.28], [4.05, 0.04, 1.12], [2.11, 6.82, 9.96], [0.22, 5.99, 3.92], [8.93, 4.89, 0.36], [3.79, 3.95, 6.38], [10.34, 6.18, 8.6], [5.55, 9.76, 8.04], [1.97, 0.62, 5.58], [5.41, 1.92, 2.37], [7.36, 6.24, 4.67], [7.03, 0.74, 4.39], [9.96, 5.32, 6.31], [3.06, 10.44, 3.4], [3.46, 2.28, 4.13]], "Si": [[3.74, 6.98, 6.77], [3.47, 5.94, 9.85], [2.62, 0.38, 1.89], [7.05, 8.6, 3.06], [7.65, 9.57, 10.45], [4.59, 3.04, 3.27], [7.28, 3.33, 7.34], [6.88, 5.84, 3.13], [5.56, 0.53, 1.54], [3.38, 0.81, 4.76], [6.6, 1.12, 6.07], [10.4, 8.93, 1.16], [5.14, 4.62, 5.79], [10.35, 4.67, 7.78], [7.74, 4.58, 9.83], [0.1, 4.8, 4.92], [0.53, 10.34, 5.57], [10.19, 3.92, 0.64], [0.92, 6.3, 2.5], [0.67, 1.26, 0.63], [8.33, 10.36, 4.79], [8.24, 1.82, 10.47], [3.98, 5.82, 2.21], [6.71, 8.67, 8.39], [2.37, 4.67, 6.41], [1.36, 10.21, 8.35], [8.88, 0.01, 7.83], [5.96, 1.93, 9.4], [6.34, 7.21, 5.54], [2.4, 3.71, 1.25], [0.77, 7.33, 9.21], [10.44, 2.11, 8.56], [4.28, 9.99, 7.09], [9.36, 2.47, 5.63], [6.15, 6.98, 0.46], [5.97, 6.01, 8.11]]}}, "density": {"method": "The volume that VASP's r²SCAN+rVV10 gave after the learned potential's quench.", "known_error": "It was 4% from the measured density (root mean square) in 45 oxide glasses and dense films.", "g_per_cm3": 2.81}, "thermal_conductivity": {"method": "Calculated by the harmonic theory of Allen and Feldman, in r²SCAN+rVV10 without spin, by our plane-wave PAW DFT code. That relaxed the cell's atoms again at its volume, to 0.003 eV/Å, and found its force constants by perturbation theory, at 500 eV and Γ. They were interpolated to 4×4×4 wavevectors, with the long-ranged forces of the Born charges. A mode's diffusivity sums its couplings to the others by the heat flux, and we gave that sum's delta function a Gaussian's standard deviation of 1.8 meV, which is four spacings of the lower half of the modes. The modes have Bose–Einstein statistics, and the structure is frozen at every temperature. Anharmonicity, the long free paths of sound waves, any electrons' heat and a film's interfaces are left out.", "known_error": "It usually reads low, and it failed its check on films. For about 55 bulk oxide glasses at room temperature, it gave a median 0.8 of the measured value, and 0.65 to 1.1 for eight in ten. About a quarter of those were measured as diffusivities, which we multiplied by our own heat capacities. For 19 oxide and nitride films the median was 0.8 too, but that range was 0.5 to 1.6, and it predicted the changes between one laboratory's films no better than assuming none. In–Zn and In–Ga–Zn oxides read 0.45 to 0.75, and no oxide of Hf or Zr could be checked. Other temperatures are nearly unchecked, and the cold values can be much lower still, as Si₃N₄'s was at 100 K.", "cautions": ["Some of these results are doubtful; see the notes after them."], "at_300_k_w_per_m_k": 1.19, "along_x_y_and_z_at_300_k_w_per_m_k": [1.22, 1.12, 1.22], "by_temperature_w_per_m_k": {"100 K": 0.456, "150 K": 0.721, "200 K": 0.922, "250 K": 1.07, "300 K": 1.19, "400 K": 1.34, "500 K": 1.44, "600 K": 1.5}, "notes_on_the_results": {"cautions": ["In this cell, halving or doubling the Gaussian changes the value at 100 K by 11%."]}}, "dielectric_response": {"method": "Perturbation theory in r²SCAN+rVV10 by our DFT code, on a shifted 2×2×2 mesh, with the ions' part from the harmonic modes at Γ. One soft mode can dominate that part in a cell.", "known_error": "These weren't themselves checked against measurements. In 356 oxide cells both constants were a median 2% above those of a method in VASP, whose static constant erred by about 25% against measured oxides. That one was 1.6 to 1.8 times too high for five of nine films with much La or Zr, and only 0.4 to 0.6 of the four highest measured constants, those of Nb₂O₅, SrTa₂O₆, LaLuO₃ and a bismuth borate.", "electronic_dielectric_constant": 3.3, "static_dielectric_constant": 6.74, "mean_born_charges_e": {"B": 1.84, "N": -2.21, "O": -1.88, "Si": 3.29}}, "notes_on_the_results": {"caution": ["In this cell, as last relaxed in r²SCAN+rVV10 by our DFT code, boron has only two neighbours within 2 Å at 2 of 4 sites. The learned potential's fast quench often leaves such atoms, which a real glass needn't have. In r²SCAN+rVV10, cells with them typically have a harmonic mode at 1,800 to 2,100 cm⁻¹, which cells without them lack."]}, "run_times": ["r²SCAN+rVV10 relaxation, perturbation theory with a field and Allen–Feldman sums in our DFT code (101 atoms): 355 s on 16 vCPUs (AMD EPYC)."]}